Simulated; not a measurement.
{"material": "amorphous Al₉₁Si₉ oxide", "nominal_atomic_percent": {"Al": 35.76, "O": 60.71, "Si": 3.54}, "how_its_cells_were_made": "The learned potential PET-MAD-S 1.6 cooled 6 melts of about 100 atoms (starting temperature 3100 to 3400 K) at 69 to 75 K/ps, with its pressure corrected to DFT's, to 45% of their starting temperature, and then to 300 K in a few ps. VASP, in r²SCAN+rVV10 without spin, then relaxed each glass's atoms and volume at 0 K. Springs kept the hot anions from pairing. So fast a quench leaves more disorder than a real glass has, and the composition may really crystallise or unmix.", "cell": "Number 2 of 6. One cell's values scatter about the glass's.", "atoms_in_the_cell": {"Al": 36, "O": 60, "Si": 3}, "structure": {"method": "A learned potential's quench, last relaxed in r²SCAN+rVV10 by our DFT code.", "cubic_cell_side_angstrom": 10.087, "positions_angstrom": {"Al": [[1.26, 10.06, 1.03], [6.06, 3.92, 6.07], [6.87, 0.88, 5.93], [9.35, 9.95, 4.67], [6.92, 6.81, 4.53], [3.12, 1.91, 2.0], [5.59, 8.32, 6.35], [8.47, 3.42, 7.88], [2.99, 3.61, 7.69], [2.44, 1.05, 4.49], [8.02, 2.39, 0.54], [7.81, 6.19, 7.47], [0.11, 2.26, 2.68], [0.56, 2.1, 6.02], [6.22, 9.55, 3.33], [2.78, 8.64, 2.77], [3.67, 3.53, 4.83], [9.0, 6.62, 2.29], [1.17, 7.2, 5.03], [3.65, 5.35, 0.1], [5.35, 7.6, 1.12], [1.77, 9.26, 6.64], [5.92, 0.06, 0.56], [9.06, 7.76, 9.47], [6.83, 4.46, 3.19], [9.33, 4.63, 5.11], [1.59, 6.61, 0.75], [1.29, 4.66, 3.21], [5.16, 2.97, 10.06], [8.49, 9.61, 1.75], [2.05, 1.04, 8.82], [3.87, 6.27, 3.25], [5.05, 1.25, 7.73], [7.06, 5.33, 0.21], [5.58, 2.11, 3.11], [9.35, 0.38, 8.23]], "O": [[7.62, 0.66, 0.71], [0.81, 0.7, 7.16], [4.29, 4.08, 6.42], [9.48, 6.05, 6.92], [4.36, 8.0, 2.47], [3.12, 5.95, 1.67], [4.08, 4.01, 9.15], [7.17, 4.55, 7.38], [0.52, 0.15, 9.52], [5.68, 5.95, 3.45], [7.13, 2.85, 2.36], [5.83, 9.93, 6.97], [6.24, 2.28, 6.8], [1.84, 4.98, 7.53], [4.88, 8.75, 9.85], [0.5, 6.9, 9.2], [8.1, 9.73, 3.45], [9.97, 0.56, 2.0], [5.42, 5.98, 0.42], [2.57, 7.41, 4.0], [0.45, 1.27, 4.41], [7.56, 4.89, 4.84], [1.75, 8.36, 1.34], [2.95, 9.88, 5.55], [8.6, 8.91, 8.32], [6.84, 7.05, 6.34], [5.89, 8.36, 4.6], [7.76, 5.43, 1.81], [4.53, 2.96, 1.59], [9.11, 8.03, 1.13], [5.44, 1.33, 9.46], [2.17, 2.68, 5.61], [8.47, 7.13, 3.83], [2.39, 0.26, 2.83], [3.05, 6.91, 9.47], [4.44, 7.62, 7.41], [9.75, 3.71, 3.62], [8.5, 1.88, 8.7], [9.42, 3.3, 6.35], [0.46, 8.79, 5.14], [2.72, 9.38, 8.31], [7.75, 6.55, 9.21], [0.53, 5.97, 2.11], [8.55, 0.53, 6.1], [9.39, 4.39, 9.02], [6.83, 3.61, 9.96], [3.77, 2.03, 3.79], [6.17, 0.94, 4.38], [3.42, 1.81, 7.81], [1.37, 2.74, 8.78], [1.68, 4.8, 0.15], [6.67, 8.67, 1.61], [1.58, 7.44, 6.81], [0.66, 5.59, 4.74], [9.72, 2.93, 0.92], [5.27, 0.56, 2.14], [5.58, 3.55, 4.32], [1.73, 2.96, 2.45], [3.01, 4.83, 3.9], [2.61, 1.07, 0.49]], "Si": [[0.55, 3.71, 9.81], [0.86, 6.22, 7.69], [3.75, 8.18, 8.73]]}}, "density": {"method": "The volume that VASP's r²SCAN+rVV10 gave after the learned potential's quench.", "known_error": "It was 4% from the measured density (root mean square) in 45 oxide glasses and dense films.", "g_per_cm3": 3.26}, "thermal_conductivity": {"method": "Calculated by the harmonic theory of Allen and Feldman, in r²SCAN+rVV10 without spin, by our plane-wave PAW DFT code. That relaxed the cell's atoms again at its volume, to 0.003 eV/Å, and found its force constants by perturbation theory, at 500 eV and Γ. They were interpolated to 4×4×4 wavevectors, with the long-ranged forces of the Born charges. A mode's diffusivity sums its couplings to the others by the heat flux, and we gave that sum's delta function a Gaussian's standard deviation of 1.5 meV, which is four spacings of the lower half of the modes. The modes have Bose–Einstein statistics, and the structure is frozen at every temperature. Anharmonicity, the long free paths of sound waves, any electrons' heat and a film's interfaces are left out.", "known_error": "It usually reads low, and it failed its check on films. For about 55 bulk oxide glasses at room temperature, it gave a median 0.8 of the measured value, and 0.65 to 1.1 for eight in ten. About a quarter of those were measured as diffusivities, which we multiplied by our own heat capacities. For 19 oxide and nitride films the median was 0.8 too, but that range was 0.5 to 1.6, and it predicted the changes between one laboratory's films no better than assuming none. In–Zn and In–Ga–Zn oxides read 0.45 to 0.75, and no oxide of Hf or Zr could be checked. Other temperatures are nearly unchecked, and the cold values can be much lower still, as Si₃N₄'s was at 100 K.", "at_300_k_w_per_m_k": 1.59, "along_x_y_and_z_at_300_k_w_per_m_k": [1.49, 1.75, 1.54], "by_temperature_w_per_m_k": {"100 K": 0.576, "150 K": 0.941, "200 K": 1.23, "250 K": 1.44, "300 K": 1.59, "400 K": 1.79, "500 K": 1.91, "600 K": 1.98}}, "dielectric_response": {"method": "Perturbation theory in r²SCAN+rVV10 by our DFT code, on a shifted 2×2×2 mesh, with the ions' part from the harmonic modes at Γ. One soft mode can dominate that part in a cell.", "known_error": "These weren't themselves checked against measurements. In 356 oxide cells both constants were a median 2% above those of a method in VASP, whose static constant erred by about 25% against measured oxides. That one was 1.6 to 1.8 times too high for five of nine films with much La or Zr, and only 0.4 to 0.6 of the four highest measured constants, those of Nb₂O₅, SrTa₂O₆, LaLuO₃ and a bismuth borate.", "electronic_dielectric_constant": 2.86, "static_dielectric_constant": 10.3, "mean_born_charges_e": {"Al": 2.81, "O": -1.85, "Si": 3.32}}, "run_times": ["r²SCAN+rVV10 relaxation, perturbation theory with a field and Allen–Feldman sums in our DFT code (99 atoms): 331 s on 16 vCPUs (AMD EPYC)."]}